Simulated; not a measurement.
{"formula": "K3Sc3ZrS8", "space_group": "R-3m", "property": "effective masses", "method": {"name": "r²SCAN without spin–orbit coupling or phonons, as the bare bands' conductivity masses, averaged over each edge's carriers at 300 K", "program": "The DFT code and BoltzTraP2 26.3.1", "known_error": "In our tests against HSE06 with spin–orbit coupling, r²SCAN's mean masses were 8% off for the electrons of 12 semiconductors and 13% off for the holes of nine, which were mostly too light."}, "notes": ["A carrier's mass is the harmonic mean over directions.", "The distance to the next band is the least at one k-point, among the states within 0.1 eV of the edge.", "Spin–orbit coupling splits a degenerate valence top, and can make the holes' density-of-states mass lighter.", "The remaining notes are on the crystal's structure and ground state.", "The gap in r²SCAN is typically 20 to 30% too narrow, by our tests."], "structure": {"cell": {"a": 7.545, "c": 22.212}, "sites": [["K", "9d", 0.5, 0, 0.5], ["Sc", "9e", 0.5, 0, 0], ["Zr", "3a", 0, 0, 0], ["S", "6c", 0, 0, 0.2697], ["S", "18h", 0.1657, 0.8343, 0.0637]], "relaxed_in": "r²SCAN", "starting_structure": "a calculated one from the Alexandria database"}, "values": {"electron_mass_mₑ": 0.9, "electron_masses_by_direction_mₑ": {"in the ab plane": 0.74, "along c": 1.5}, "electron_density_of_states_mass_mₑ": 0.86, "effective_density_of_conduction_states_at_300_K_per_cm3": 2e+19, "conduction_bottom_at": "Γ", "distance_to_the_next_conduction_band_eV": 0.12, "hole_mass_mₑ": 0.73, "hole_masses_by_direction_mₑ": {"in the ab plane": 0.49, "along c": 13}, "hole_density_of_states_mass_mₑ": 1.9, "effective_density_of_valence_states_at_300_K_per_cm3": 6.7e+19, "valence_top_at": "Γ", "distance_to_the_next_valence_band_eV": 0.0}, "ground_state": {"method": "r²SCAN", "program": "dft", "energy_above_hull_meV_per_atom": 1, "magnetic_order": "none"}, "notes_on_the_results": {"notes": ["Two bands meet at the valence top, to within 5 meV."]}, "run_times": {"this_property": ["r²SCAN single point with band energies (15 atoms, 25 k-points, bands at 28 k-points): 7 s on 4 vCPUs (AMD EPYC).", "r²SCAN single point with band energies, 5 runs (15 atoms, 25 k-points): from 6 s (bands at 118 k-points) to 16 s (bands at 320 k-points) on 16 vCPUs (AMD EPYC), summing to 52 s.", "BoltzTraP2, band interpolation and Boltzmann transport (15 atoms, 5 bands, 338 irreducible k-points): 12 s on 4 vCPUs (AMD EPYC).", "Together these used 15 vCPU-minutes."]}}